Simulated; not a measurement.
{"film": "amorphous In–Ga–Zn oxide (In:Ga:Zn = 2:1:3)", "defect": "an oxygen vacancy", "series": "Oxygen vacancies in amorphous In–Ga–Zn oxide (In:Ga:Zn = 2:1:3), from site to site", "method": "Plane-wave PAW DFT in our DFT code, at the one k-point (¼, ¼, ¼) and at the film's own fixed lattice. r²SCAN found the structures, with the middle of a smooth cutoff at 330 eV in the searches and then at 540 eV. HSE06, DD-PBE0 and HISS are single points at those structures, at 510 eV. DD-PBE0 has 1/ε∞ = 0.26 of exact exchange, by the film's calculated ε∞, and HISS is a double range-separated hybrid. An even number of electrons was relaxed without spin, and then tested for a lower magnetic state in r²SCAN, but in the hybrids only at saddles with a narrow gap. \"HSE06, relaxed\" is no single point, but has each structure converged again in HSE06. At each charge DFT relaxed starting structures about the site, and for a full shell that stayed there a learned potential proposed more. The lowest form at the site was taken, which needn't be the lowest in the cell. Where hops were searched, it then settled, step by step, into any lower minimum that it reaches with its electrons kept, either over less than 0.2 eV or, if that minimum is no hop away, by a way no higher than its lowest hop. Values are for the settled form unless they say otherwise. A vacancy lies at that O site of the perfect film which is left over when all O are matched to those by the least movement, so it can move while trapped electrons stay on some of the same metals. An ionised one often settles at another site, and its main level then includes that move. Annealing, which wasn't done, would let an ionised one find lower sites and the glass close up further about it, and so raise its levels. A formation energy has the Fermi level at the conduction edge, counts O from ½O₂ and H from ½H₂ at rest, and has Kumagai and Oba's correction for a charge's images. A level (q/q′) is the Fermi level at which those charges tie. Levels are counted from the same method's conduction edge in the perfect cell, with its atoms at rest, so a negative one is in the gap and a positive one in the band. That edge is at Γ, from a 2×2×2 mesh. Electrons that spread over more than a quarter of the atoms are the band's, and give no value. Atoms' shares and charges, lengths and harmonic wavenumbers are r²SCAN's. A free energy adds the ideal gas and three modes for each atom that comes or goes, and no other change in the film's vibrations or edges. To see whether the glass itself had relaxed, each full shell's form was undone, with any missing O put back in the best of up to 25 holes. A form one hop away wasn't, and may include such a gain. It's the end of one of the lowest few hops, and others may end lower. In, Ga and Zn count as bonded to O within 2.65, 2.35 and 2.5 Å, and to H within 2.45, 2.2 and 2.25. A bond to O is broken or made if it passes that by 0.15 Å on both sides. Coordinates are in Å from the O, the vacant site, the H or the middle of two H.", "film's_making": "The film is modelled by 7 cubic, periodic and stoichiometric cells of 162 atoms, with no surface and no hydrogen of their own. A learned potential cooled each from a melt, at 10 K/ps from 1,900 to 700 K, at no pressure. 3 more of this film's cells were dropped for beginning to crystallise. r²SCAN relaxed the cells to zero pressure, though a cube keeps a shear stress of about 1 GPa, and aged them: it put a vacancy (neutral, and +2) or a proton at each O, or a hydride beside each metal atom, relaxed, undid that and relaxed again, and kept any form that was over 0.04 eV lower with no O–O or metal–metal bond. A wider search can still find lower ones. A sputtered or ALD film isn't made so, and its structure may differ.", "known_errors": "At 34 sites r²SCAN's search was repeated with twice the effort and another seed. Of their 60 forms, 49 kept their energy within 0.05 eV. Seven came out lower, by up to 0.4 eV (about 30% of r²SCAN's gap), and four higher, by up to 0.75. Forms in five compositions were relaxed again in cells eight times as large, in r²SCAN at the lower cutoff and with no new search. Some bare vacancies then gave their electrons to the band, and fell by 0.4 to 1.5 eV (30% of r²SCAN's gap or more), so the small cell can hold forms that a film wouldn't. They were all three neutral ones whose filled level lay within 0.3 eV of the conduction edge, three of 13 from there to 0.7, and seven of nine at +1 within 0.6, but none of 13 deeper forms. With electrons kept at the defect, 39 levels moved by 0.05 eV (root mean square; 4% of that gap), and 81 formation energies by 0.06, but 20 others, in which more than five atoms move over 0.5 Å, by 0.18 (15%). At the same structures, 16 r²SCAN levels differed in VASP by 0.04 eV, and 40 formation energies by 0.07 (root mean squares; 3 and 5% of the gap). From each method's conduction edge, 29 levels lay on average 0.57 eV higher in r²SCAN than in the RPA with G₀W₀'s edge, and 0.40 higher in HSE06 (19 and 14% of G₀W₀'s gap). DD-PBE0's and HISS's differed from the RPA's by 2 and 5% of it (root mean squares), though their gaps are 17% wider. Where the ionised vacancy barely stays at its site, how far it settles depends on the search. ", "lab_check": "We found no measured thermodynamic level or formation energy of this defect in an amorphous film, so those and their trends with composition are unchecked. In crystalline ZnO, each method makes the vacancy deep, with no stable +1 charge, as is observed. Its filled level's depth there was 32% (1.0 eV) less than its absorption peak's energy in HSE06, which misses our bar of 0.8 eV, and 9 to 11% less in DD-PBE0 and HISS. With no bar set, 53 neutral vacancies' filled levels in amorphous InGaZnO₄ were compared with the mean optical depths of states in two sorts of transistor, which were put down to vacancies only by comparison with DFT. On average HSE06's were 17 and 31% too shallow, DD-PBE0's 36 and 13% too deep, and HISS's within 15%. HSE06's gap of amorphous InGaZnO₄ is 21% under measured ones, and DD-PBE0's and HISS's are 8 to 9% over.", "cell": {"atoms": "In24 Ga12 Zn36 O90", "side_Å": 12.76, "film's_density_g/cm³": 6.06}, "site": "cell 7, site 161 (In2Zn2), an O that was chosen at random, apart from its cell's others", "that_O_in_the_perfect_film": {"its_metals_(and_how_many_O_each_has)": "Zn at 1.98 Å (4 O), Zn at 2.08 Å (5 O), In at 2.17 Å (6 O), In at 2.22 Å (6 O)", "Bader_charge_e": -1.29, "electron's_potential_energy_over_the_mean_at_O_eV": 0.21, "atoms_within_3.5_Å_xyz": "O 0.00 0.00 0.00; Zn 0.52 -1.24 1.44; Zn -2.03 -0.30 -0.39; In 0.71 0.28 -2.03; In -0.35 2.16 0.35; O -2.24 1.67 -0.69; O -0.53 1.68 2.33; O -2.41 -0.47 1.65; O -1.31 -0.44 -2.65; O 0.28 2.49 -1.75; Zn 2.65 1.25 0.92; O 1.50 -1.65 -2.13; O 2.43 -0.51 1.83; O 2.63 1.25 -1.09; O 0.81 -3.09 0.63; O -2.43 -2.30 -0.56; O 1.58 2.96 0.83"}, "cell's_gap_eV": {"r²SCAN": 1.11, "HSE06": 2.24, "DD-PBE0": 3.03, "HISS": 3.15, "HSE06, relaxed": 2.29}, "calculated_static_permittivity_in_the_correction": 14.4, "charges": [{"charge": "+2", "starting_structures": "29, of which 3 went to another place or bonding", "film's_change": {"furthest_move": "Zn by 0.99 Å", "move_over_0.5_Å": "3 Zn, 3 O and 1 In", "bonds_broken": "1 In–O and 1 Zn–O", "bonds_made": "2 In–O and 3 Zn–O"}, "atoms_within_3.5_Å_xyz": "In 0.64 0.40 -2.22; In -0.48 2.47 0.45; O -0.36 1.47 2.21; Zn 0.79 -1.80 1.88; O -2.15 1.56 -0.60; O 1.27 -1.57 -1.93; O 2.24 -0.50 1.74; O 0.22 2.47 -1.65; O -2.44 -0.59 1.67; Zn -3.00 -0.24 -0.20; O 2.58 1.26 -1.03; O -1.24 -0.39 -2.80; Zn 2.57 1.35 1.06; O 0.75 -3.27 0.65; O -2.58 -2.23 -0.58", "formation_energy_eV": {"r²SCAN": 3.33, "HSE06": 3.55, "DD-PBE0": 4.26, "HISS": 4.61, "HSE06, relaxed": 3.59}, "of_which_the_images'_correction_in_r²SCAN_eV": 0.37, "a_lower_form_one_hop_away": {"hop": "the vacancy moves", "barrier_in_r²SCAN_eV": 0.93, "formation_energy_eV": {"r²SCAN": 2.46, "HSE06": 2.56, "DD-PBE0": 3.24, "HISS": 3.37, "HSE06, relaxed": 2.58}}}, {"charge": "+1", "starting_structures": "4, of which 4 gave electrons to the conduction band", "no_form": "r²SCAN found none here, and the hybrids weren't tried."}, {"charge": "0", "starting_structures": "39, of which 21 gave electrons to the conduction band", "trapped_electrons": {"of_the_highest_filled_level": "In with 4 O has 23% (and gains 0.81 e), Zn with 3 O has 12% (and gains 0.26 e), In with 5 O has 4% (and gains 0.14 e)", "closest_of_those_metals": "In–In at 2.88 Å, against 3.21 in the perfect film"}, "film's_change": {"furthest_move": "Zn by 1.04 Å", "move_over_0.5_Å": "1 Zn and 1 In", "bonds_broken": "1 In–O and 1 Zn–O", "bonds_made": "1 Zn–O"}, "atoms_within_3.5_Å_xyz": "In -0.19 1.25 0.34; Zn 0.62 -1.33 1.51; In 0.72 0.32 -2.23; O -2.18 1.65 -0.51; O -0.68 1.75 2.26; O 0.27 2.39 -1.71; O 1.46 -1.61 -2.09; Zn -3.05 -0.20 -0.19; O -1.22 -0.40 -2.80; O -2.53 -0.44 1.72; Zn 2.70 1.22 0.92; O 2.49 -0.56 1.85; O 2.67 1.27 -1.10; O 0.79 -3.08 0.61; O 1.52 2.85 0.91; O -2.59 -2.16 -0.55", "trapped_electrons'_Kohn–Sham_level_eV": {"r²SCAN": -0.81, "HSE06": -1.4, "DD-PBE0": -2.12, "HISS": -1.89, "HSE06, relaxed": -1.41}, "formation_energy_eV": {"r²SCAN": 4.09, "HSE06": 3.87, "DD-PBE0": 3.9, "HISS": 4.28, "HSE06, relaxed": 3.87}}], "level_(+2/0)_from_the_conduction_edge_eV": {"r²SCAN": 0.38, "HSE06": 0.16, "DD-PBE0": -0.18, "HISS": -0.17, "HSE06, relaxed": 0.14}, "that_level_with_the_lower_forms_one_hop_away_eV": {"r²SCAN": 0.82, "HSE06": 0.66, "DD-PBE0": 0.33, "HISS": 0.45, "HSE06, relaxed": 0.64}, "stable_charge_at_the_conduction_edge,_before_any_hop": {"r²SCAN": "+2", "HSE06": "+2", "DD-PBE0": "0", "HISS": "0", "HSE06, relaxed": "+2"}, "those_methods_agree_on_it": false, "notes": ["At charge 0, r²SCAN's search found a way under 0.2 eV high on which it gives electrons to the conduction band.", "In DD-PBE0 and HISS, the other charge is the stable one after that hop."], "note_on_the_runs": "A run of rough relaxations has up to four, with the time of all and the steps of the longest.", "run_times": ["rough r²SCAN relaxations of a search, in our DFT code, 43 runs (161 to 162 atoms): 93 to 1,401 s each on 4 vCPUs (AMD EPYC, Intel Xeon).", "relaxations with a learned potential, and not DFT, 2 runs (161 atoms): 6 to 7 s each on one shared H100.", "r²SCAN relaxation and single point, in our DFT code, 2 runs (161 atoms): 181 to 354 s each on 8 vCPUs (AMD EPYC, Intel Xeon).", "single points in HSE06, DD-PBE0, HISS, with the search for lower states, in our DFT code, 3 runs (161 to 162 atoms): 45 to 51 s each on one H100.", "HSE06 relaxation and single point, in our DFT code, 2 runs (161 atoms): 23 to 26 s each on one H100.", "the molecule O₂ in each method, in our DFT code (2 atoms): 46 s on one H200.", "r²SCAN force constants by finite differences, in our DFT code (162 atoms): 238 s on 8 vCPUs (Intel Xeon).", "rough r²SCAN relaxations of a search, in our DFT code (162 atoms): 7 s on one H200.", "r²SCAN relaxation and single point, in our DFT code (162 atoms): 12 s on one H200.", "HSE06 relaxation and single point, in our DFT code (162 atoms): 19 s on one H200.", "single points in r²SCAN, HSE06, DD-PBE0, HISS, with the search for lower states, in our DFT code (162 atoms): 110 s on one H200.", "single points in HSE06, with the search for lower states, in our DFT code (162 atoms): 32 s on one H200."]}